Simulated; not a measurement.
{"formula": "PrSF", "space_group": "P4/nmm", "property": "electric field gradients and quadrupole couplings", "method": {"name": "r²SCAN", "program": "our DFT code", "known_error": "In our tests on 74 crystals, 83 quadrupole couplings of various elements lay typically 10% from the measured ones, and within 25% four times in five, though small ones can be far off."}, "notes": ["The gradients are for atoms at rest. Vzz is the tensor's principal value of largest size. A coupling is the size of eQVzz/h, for the isotope's tabulated quadrupole moment Q (Stone, IAEA, INDC(NDS)-0833, 2021).", "Any hyperfine field from the 4f moments of Pr is left out.", "The remaining notes are on the crystal's structure and ground state.", "Pr is calculated as trivalent, with its 4f electrons held in the core, so their moment and levels are left out. Its PAW file is pslibrary's, regenerated with an added f projector that was set by agreement with VASP.", "Pr's filled 4f level can really lie above the anions' bands, and narrow the gap greatly.", "The gap in r²SCAN is typically 20 to 30% too narrow, by our tests."], "values": {"sites": {"Pr": {"Vzz_1e21_V_per_m2": null}, "S": {"Vzz_1e21_V_per_m2": -2.6, "asymmetry": 0.0, "Vzz_axis": "along c (towards a neighbouring Pr)", "isotope": "33S", "quadrupole_coupling_size_MHz": 4.36, "highest_NQR_line_MHz": 2.18}, "F": {"Vzz_1e21_V_per_m2": 1.08, "asymmetry": 0.0}}}, "structure": {"origin_choice": 2, "cell": {"a": 3.988, "c": 6.969}, "sites": [["Pr", "2c", 0.25, 0.25, 0.2285], ["S", "2c", 0.25, 0.25, 0.6495], ["F", "2a", 0.75, 0.25, 0]], "relaxed_in": "r²SCAN", "starting_structure": "a measured one from the Crystallography Open Database"}, "ground_state": {"method": "r²SCAN", "program": "our DFT code", "energy_above_hull_meV_per_atom": 0, "magnetic_order_without_4f_moments": "none"}, "notes_on_the_results": {"notes": ["In 10²¹ V/m², Vzz comes out as +2.43 (asymmetry 0.00) at Pr. That isn't given as a value, since the 4f electrons are frozen as a round shell, which leaves out their own gradient.", "By Löwdin's projections, S's p orbital along the axis of Vzz holds 1.64 electrons, and the two across it 1.59 each on average. These counts move charge from anions to cations, so they compare only between sites with like neighbours, and to about 0.03 electron. In our tests an imbalance of under 0.2 electron followed the gradient poorly."]}, "run_times": {"this_property": ["Our DFT code, r²SCAN single point with electric field gradients (6 atoms, 384 k-points): 6 s on 4 vCPUs (AMD EPYC).", "Our DFT code, r²SCAN single point (6 atoms, 384 k-points): 8 s on 4 vCPUs (AMD EPYC).", "Together these used 56 vCPU-seconds."]}}